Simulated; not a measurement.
{"formula": "SrAu2S2", "space_group": "I4_1/amd", "property": "point defect", "of": {"defect": "P on S's site"}, "method": {"name": "HSE06 supercell at one k-point, with the atoms held where r²SCAN+rVV10 left them after a search in PBEsol, and corrected for its size", "program": "VASP 6.6.1, with our DFT code for the band gap and the permittivities, and pydefect 0.10.1 for the correction"}, "notes": ["Charges from +3 to −1 were calculated, in a supercell of 50 atoms whose images lie 11.6 Å apart. There, at one mean-value k-point, away from Γ, VASP relaxed 18 defect structures with PBEsol, and then, with r²SCAN+rVV10, the best at each charge that the defect held. A relaxation stops, often at its first step in the second functional, once it is predicted to gain under 4 meV more in the first or 8 meV in the second, and that gain is counted. One that runs out of steps may have up to 50 meV left. The size correction (after Kumagai and Oba) uses a static permittivity of 10.6 to 13.2 by axis.", "Only the nearest neighbours are listed, so longer bonds may be left out.", "The remaining notes are on the crystal's structure and ground state.", "The gap in r²SCAN+rVV10 is typically 20 to 30% too narrow, by our tests.", "With spin–orbit coupling a gap in r²SCAN+rVV10 is usually too narrow, so it needn't be nearer the real one than the gap without."], "caution": "Some of these results are doubtful; see the notes after them.", "structure": {"origin_choice": 2, "cell": {"a": 6.139, "c": 12.59}, "sites": [["Sr", "4a", 0, 0.75, 0.125], ["Au", "8d", 0, 0, 0.5], ["S", "8e", 0, 0.25, 0.1123]], "relaxed_in": "r²SCAN+rVV10", "starting_structure": "a calculated one, made by putting other elements into a structure from the Materials Project or the Crystallography Open Database and relaxing it with the learned potential PET-OMat"}, "values": {"host_band_gap_eV": 2.43, "stable_charges": [1, 0, -1], "transition_levels": [{"charges": "+1/0", "above_valence_band_eV": 0.38, "below_conduction_band_eV": 2.04}, {"charges": "0/-1", "above_valence_band_eV": 0.9, "below_conduction_band_eV": 1.53}]}, "ground_state": {"method": "r²SCAN+rVV10", "program": "our DFT code", "energy_above_hull_meV_per_atom": 6, "magnetic_order": "none"}, "notes_on_the_results": {"notes": ["VASP then ran HSE06 on five of the defect's structures and on the perfect cell, with the atoms held. Those are the states that were stable in r²SCAN or might become so, and the hybrid hasn't tested any other charge. The valence-band top is the perfect cell's highest level, moved by r²SCAN's step from its k-point to the true top, and the gap of 2.4 eV is HSE06's by our DFT code. These values leave out spin–orbit coupling, which narrows the ground state's gap by 0.19 eV.", "As the Fermi level rises through the gap, the defect's charge goes from +1 to 0, then −1. (+1/0) lies 0.38 eV above the valence-band top and 2.04 eV below the conduction-band bottom. (0/−1) lies 0.90 eV above the valence-band top and 1.53 eV below the conduction-band bottom.", "Counting from the valence-band top, the study from r²SCAN+rVV10's energies, in the same gap, has (+1/0) at 0.51 eV; (0/−1) at 0.97 eV.", "At a charge of −1, it has 2 Au at 2.31 Å and 3 Sr at 2.94 to 3.03 Å, where S had 2 Au at 2.32 Å and 3 Sr at 2.99 to 3.07 Å. At a charge of 0, with one unpaired electron and 49% of the atoms' spin on one P, it has 2 Au at 2.27 Å and 3 Sr at 3.07 to 3.16 Å, where S had 2 Au at 2.32 Å and 3 Sr at 2.99 to 3.07 Å. At a charge of +1, it has 2 Au at 2.31 to 2.40 Å and 3 Sr at 3.12 to 3.17 Å, where S had 2 Au at 2.32 Å and 3 Sr at 2.99 to 3.07 Å, and one Au atom has moved 1.1 Å off its site.", "At a charge of +3 at least one starting structure didn't settle, or rearranged the whole cell, and is left out.", "HSE06 often makes so wide a gap too narrow, by a few tenths of an eV or, in the widest, by over 2 eV, so levels may lie further from one edge or both than is given, and one just inside the true gap may be missed."], "on_the_method": {"known_error": "Only two deep acceptors' levels were checked, which were 0.06 and 0.13 eV deeper than measured."}}, "run_times": {"this_property": ["Our DFT code, r²SCAN single point, 2 runs (10 atoms): 11 s (36 k-points) and 11 s (144 k-points) on 4 vCPUs (AMD EPYC).", "Our DFT code, r²SCAN single point with band energies, 2 runs (10 atoms, 36 k-points): 9 s (bands at 19 k-points) and 16 s (bands at 49 k-points) on 4 vCPUs (AMD EPYC).", "Our DFT code, HSE06 single point with band energies (10 atoms, 75 k-points, bands at 2 k-points): 58 s on 16 vCPUs (AMD EPYC).", "Our DFT code, r²SCAN single point with band energies (10 atoms, 75 k-points, bands at 4 k-points): 7 s on 4 vCPUs (AMD EPYC).", "Our DFT code, r²SCAN DFPT Γ-point phonons, permittivity and Born charges with their ground state (10 atoms, 75 k-points, further k-points of its own for the field's response): 44 s on 16 vCPUs (AMD EPYC).", "pydefect, finite-size charge corrections, 27 runs: 1 to 4 s each on 4 vCPUs, summing to 58 s.", "Its runs, timed or not, include those on the perfect crystal, and the semilocal search for the defect's structures."]}}